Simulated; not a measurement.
{"series": "recombinative desorption, as the site changes (reaction: H* + H* → H₂(g); crystal: Si₀.₇₅Ge₀.₂₅; face: (001)-2×1; cover of the other sites: none; site's atoms: Ge and Ge; strain: that of growth on Si)", "what_changes": "the site", "about": "These values are gathered from the members' own records, and the series may have further members that aren't given here. A pair of members is compared in the methods that have both. The methods disagree on it if two put it in opposite orders, each by more than any stated margin, and it's otherwise too close to tell if one is within that margin. Signs are counted likewise. A percentage is null where the mean size is within the margin. Agreement between methods doesn't show that they're right.", "quantities": [{"quantity": "the barrier from the lowest earlier minimum on the surface to the saddle, in eV", "methods_and_checks": ["Plane-wave PAW DFT on slabs in the DFT code, with no zero-point terms. A learned potential proposed the structures, r²SCAN+rVV10 converged them, and any other method is a single point on those. This sort of step missed our check against measurements. Against 6 measured barriers to the desorption of H₂ from Si, Ge and diamond, and of HCl and HBr from Ge, with zero-point terms added and the lowest of our mechanisms for each, r²SCAN+rVV10 was off by 0.33 eV on average (15% of their mean size), and too high in 4. On the same structures the error was 0.34 eV (15%) in HSE06-D3(BJ), 0.43 eV (19%) in rev-vdW-DF2, 0.49 eV (21%) in RPBE. Of 8 differences over 0.3 eV between those cases, r²SCAN+rVV10 had the right sign in 8, and was off by 0.63 eV (39%) on average. Most of the references rest on desorption peaks with an assumed prefactor, and are uncertain by about 15%. The largest misses, on diamond, are each for one mechanism. RPBE has no dispersion term, so can put a state that dispersion binds, as it does a large adsorbed molecule, far too high. The methods' agreement is therefore also counted without it."], "members": [{"member": "at neighbouring atoms of two dimers in one row (Ge–H and Ge–H)", "r²SCAN+rVV10": 1.44, "HSE06-D3(BJ)": 1.5, "rev-vdW-DF2": 1.21, "RPBE": 1.24}, {"member": "at the two atoms of one dimer (Ge–H and Ge–H)", "note": "Its own record lists a doubt.", "r²SCAN+rVV10": 2.0, "HSE06-D3(BJ)": 2.01, "rev-vdW-DF2": 1.76, "RPBE": 1.78}], "agreement": {"margin": 0.03, "all methods but RPBE": {"on_each_member's_sign": {"agree": 2, "disagree": 0}, "on_each_pair's_order": {"agree": 1, "disagree": 0}}, "all methods": {"on_each_member's_sign": {"agree": 2, "disagree": 0}, "on_each_pair's_order": {"agree": 1, "disagree": 0}}, "HSE06-D3(BJ) against r²SCAN+rVV10": {"on_each_member's_sign": {"agree": 2, "disagree": 0}, "on_each_pair's_order": {"agree": 1, "disagree": 0}, "mean_difference": 0.035, "mean_absolute_difference_as_percent_of_the_mean_size": 2.0, "mean_absolute_difference_in_changes_between_members_as_percent_of_their_mean_size": 8.9}, "rev-vdW-DF2 against r²SCAN+rVV10": {"on_each_member's_sign": {"agree": 2, "disagree": 0}, "on_each_pair's_order": {"agree": 1, "disagree": 0}, "mean_difference": -0.235, "mean_absolute_difference_as_percent_of_the_mean_size": 13.7, "mean_absolute_difference_in_changes_between_members_as_percent_of_their_mean_size": 1.8}, "RPBE against r²SCAN+rVV10": {"on_each_member's_sign": {"agree": 2, "disagree": 0}, "on_each_pair's_order": {"agree": 1, "disagree": 0}, "mean_difference": -0.21, "mean_absolute_difference_as_percent_of_the_mean_size": 12.2, "mean_absolute_difference_in_changes_between_members_as_percent_of_their_mean_size": 3.6}}}, {"quantity": "the largest rise on the whole way from the reactants to the products, any desorption included, in eV", "methods_and_checks": ["Plane-wave PAW DFT on slabs in the DFT code, with no zero-point terms. A learned potential proposed the structures, r²SCAN+rVV10 converged them, and any other method is a single point on those. This sort of step missed our check against measurements. Against 6 measured barriers to the desorption of H₂ from Si, Ge and diamond, and of HCl and HBr from Ge, with zero-point terms added and the lowest of our mechanisms for each, r²SCAN+rVV10 was off by 0.33 eV on average (15% of their mean size), and too high in 4. On the same structures the error was 0.34 eV (15%) in HSE06-D3(BJ), 0.43 eV (19%) in rev-vdW-DF2, 0.49 eV (21%) in RPBE. Of 8 differences over 0.3 eV between those cases, r²SCAN+rVV10 had the right sign in 8, and was off by 0.63 eV (39%) on average. Most of the references rest on desorption peaks with an assumed prefactor, and are uncertain by about 15%. The largest misses, on diamond, are each for one mechanism. RPBE has no dispersion term, so can put a state that dispersion binds, as it does a large adsorbed molecule, far too high. The methods' agreement is therefore also counted without it."], "members": [{"member": "at neighbouring atoms of two dimers in one row (Ge–H and Ge–H)", "r²SCAN+rVV10": 1.44, "HSE06-D3(BJ)": 1.5, "rev-vdW-DF2": 1.21, "RPBE": 1.24}, {"member": "at the two atoms of one dimer (Ge–H and Ge–H)", "note": "Its own record lists a doubt.", "r²SCAN+rVV10": 2.0, "HSE06-D3(BJ)": 2.01, "rev-vdW-DF2": 1.76, "RPBE": 1.78}], "agreement": {"margin": 0.03, "all methods but RPBE": {"on_each_member's_sign": {"agree": 2, "disagree": 0}, "on_each_pair's_order": {"agree": 1, "disagree": 0}}, "all methods": {"on_each_member's_sign": {"agree": 2, "disagree": 0}, "on_each_pair's_order": {"agree": 1, "disagree": 0}}, "HSE06-D3(BJ) against r²SCAN+rVV10": {"on_each_member's_sign": {"agree": 2, "disagree": 0}, "on_each_pair's_order": {"agree": 1, "disagree": 0}, "mean_difference": 0.035, "mean_absolute_difference_as_percent_of_the_mean_size": 2.0, "mean_absolute_difference_in_changes_between_members_as_percent_of_their_mean_size": 8.9}, "rev-vdW-DF2 against r²SCAN+rVV10": {"on_each_member's_sign": {"agree": 2, "disagree": 0}, "on_each_pair's_order": {"agree": 1, "disagree": 0}, "mean_difference": -0.235, "mean_absolute_difference_as_percent_of_the_mean_size": 13.7, "mean_absolute_difference_in_changes_between_members_as_percent_of_their_mean_size": 1.8}, "RPBE against r²SCAN+rVV10": {"on_each_member's_sign": {"agree": 2, "disagree": 0}, "on_each_pair's_order": {"agree": 1, "disagree": 0}, "mean_difference": -0.21, "mean_absolute_difference_as_percent_of_the_mean_size": 12.2, "mean_absolute_difference_in_changes_between_members_as_percent_of_their_mean_size": 3.6}}}, {"quantity": "the reaction energy, in eV", "methods_and_checks": ["Plane-wave PAW DFT on slabs in the DFT code, with no zero-point terms. A learned potential proposed the structures, r²SCAN+rVV10 converged them, and any other method is a single point on those. This sort of step missed our check against measurements. Against 6 measured barriers to the desorption of H₂ from Si, Ge and diamond, and of HCl and HBr from Ge, with zero-point terms added and the lowest of our mechanisms for each, r²SCAN+rVV10 was off by 0.33 eV on average (15% of their mean size), and too high in 4. On the same structures the error was 0.34 eV (15%) in HSE06-D3(BJ), 0.43 eV (19%) in rev-vdW-DF2, 0.49 eV (21%) in RPBE. Of 8 differences over 0.3 eV between those cases, r²SCAN+rVV10 had the right sign in 8, and was off by 0.63 eV (39%) on average. Most of the references rest on desorption peaks with an assumed prefactor, and are uncertain by about 15%. The largest misses, on diamond, are each for one mechanism. RPBE has no dispersion term, so can put a state that dispersion binds, as it does a large adsorbed molecule, far too high. The methods' agreement is therefore also counted without it."], "members": [{"member": "at neighbouring atoms of two dimers in one row (Ge–H and Ge–H)", "r²SCAN+rVV10": 1.02, "HSE06-D3(BJ)": 0.96, "rev-vdW-DF2": 0.68, "RPBE": 0.5}, {"member": "at the two atoms of one dimer (Ge–H and Ge–H)", "note": "Its own record lists a doubt.", "r²SCAN+rVV10": 1.27, "HSE06-D3(BJ)": 1.25, "rev-vdW-DF2": 0.9, "RPBE": 0.75}], "agreement": {"margin": 0.03, "all methods but RPBE": {"on_each_member's_sign": {"agree": 2, "disagree": 0}, "on_each_pair's_order": {"agree": 1, "disagree": 0}}, "all methods": {"on_each_member's_sign": {"agree": 2, "disagree": 0}, "on_each_pair's_order": {"agree": 1, "disagree": 0}}, "HSE06-D3(BJ) against r²SCAN+rVV10": {"on_each_member's_sign": {"agree": 2, "disagree": 0}, "on_each_pair's_order": {"agree": 1, "disagree": 0}, "mean_difference": -0.04, "mean_absolute_difference_as_percent_of_the_mean_size": 3.5, "mean_absolute_difference_in_changes_between_members_as_percent_of_their_mean_size": 16.0}, "rev-vdW-DF2 against r²SCAN+rVV10": {"on_each_member's_sign": {"agree": 2, "disagree": 0}, "on_each_pair's_order": {"agree": 1, "disagree": 0}, "mean_difference": -0.355, "mean_absolute_difference_as_percent_of_the_mean_size": 31.0, "mean_absolute_difference_in_changes_between_members_as_percent_of_their_mean_size": 12.0}, "RPBE against r²SCAN+rVV10": {"on_each_member's_sign": {"agree": 2, "disagree": 0}, "on_each_pair's_order": {"agree": 1, "disagree": 0}, "mean_difference": -0.52, "mean_absolute_difference_as_percent_of_the_mean_size": 45.4, "mean_absolute_difference_in_changes_between_members_as_percent_of_their_mean_size": 0.0}}}]}